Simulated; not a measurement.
{"formula": "C5H7Cl3O", "space_group": "P2_1/c", "property": "relaxed structure and formation energy", "method": {"name": "r²SCAN+rVV10", "program": "dft", "known_error": "On molecular and organic crystals with hydrogen in our tests, none with a Hubbard U, it put 14 formation energies 0.1 eV per atom below their measured enthalpies, and made volumes 5% too small, on average. Its competing phases and elements may have used any of our builds. Put on one zero, their energies agreed within 0.13 meV per atom in nine of ten, but about one magnetic run in fifty ended in another state."}, "notes": ["The hull is built from a list of measured and predicted phases of these elements, in the same method. Most of those were relaxed by a learned potential and then loosely by DFT, which in a few left the potential's cell as it was.", "The formation energy leaves out zero-point energy, which matters with so much hydrogen.", "The cohesive energy is relative to free atoms, and not to free molecules.", "An organic compound can lie far above the hull and still keep, since its bonds change only over high barriers.", "The groups are judged by their atoms' distances, and leave out bonds to metals.", "A label such as C1 counts that element's sites, in the structure's order.", "The formation energy is relative to graphite, H₂ molecules, O₂ molecules and Cl₂ molecules.", "Our list of phases has no other structure of this formula, so none was compared.", "In a crystal of molecules, the gap in r²SCAN+rVV10 was typically 35 to 45% narrower than by G₀W₀ in our tests."], "values": {"formation_energy_eV_per_atom": -0.24, "energy_above_hull_meV_per_atom": 261, "cohesive_energy_eV_per_atom": 4.1, "band_gap_eV": 3.91, "gap_is_direct": true, "least_direct_gap_eV": 3.91, "density_g_per_cm3": 1.66, "volume_Å3_per_atom": 11.83, "magnetic_order": "none", "covalent_groups_of_non_metals_per_formula_unit": {"C4H6O": 1, "CHCl3": 1}, "dimensions_of_bonding": 0, "is_polar": false, "nearest_neighbours_Å": {"C–H": 1.09, "C–O": 1.21, "C–Cl": 1.77}, "neighbours": {"C1, C2 and C4": "2 H at 1.09 to 1.10 Å (109 to 110° apart) and 2 C at 1.52 to 1.55 Å (C–C–C 87 to 90°)", "C3": "1 O at 1.21 Å and 2 C at 1.52 Å", "C5": "1 H at 1.09 Å and 3 Cl (1 at 1.77 and 2 at 1.78 Å)", "H1, H2, H3, H4, H5, H6 and H7": "1 C at 1.09 to 1.10 Å", "O": "1 C at 1.21 Å", "Cl1, Cl2 and Cl3": "1 C at 1.77 to 1.78 Å"}, "lowest_mixture_of_other_formulas": [{"formula": "(H3O)Cl", "space_group": "R3m", "share_of_atoms": 0.312, "formation_energy_eV_per_atom": -0.969, "structure_is_from": "the Materials Project"}, {"formula": "C", "share_of_atoms": 0.281}, {"formula": "HCl", "space_group": "Cmc2_1", "share_of_atoms": 0.25, "formation_energy_eV_per_atom": -0.632, "structure_is_from": "the Materials Project"}, {"formula": "CH4", "space_group": "I-43m", "share_of_atoms": 0.156, "formation_energy_eV_per_atom": -0.258, "structure_is_from": "the Materials Project"}], "energy_above_that_mixture_meV_per_atom": 261}, "measured": ["Measured at 190 K: a = 6.700 Å, b = 8.225 Å, c = 15.593 Å and β = 103.95° (Yufit and Howard, CrystEngComm, 2012; COD 7207483). The relaxed volume is 9.2% smaller. In the measured cell, the relaxed fractional coordinates put every atom but H within 0.15 Å of its measured place, and every H within 0.31 Å. A measured place of H is often rough, above all where it was found with X-rays, which hardly see H and put it too near the atom that it is bonded to.", "Measured: volume 13.03 Å³/atom (190 K, diffraction)."], "structure": {"cell": {"a": 6.49, "b": 7.942, "c": 15.079, "beta": 103.04}, "sites": [["C", "4e", 0.0032, 0.0069, 0.1533], ["C", "4e", 0.1165, 0.1628, 0.8495], ["C", "4e", 0.1551, 0.5552, 0.4331], ["C", "4e", 0.297, 0.0944, 0.9268], ["C", "4e", 0.3964, 0.5515, 0.1209], ["H", "4e", -0.0136, 0.0871, 0.2102], ["H", "4e", 0.0326, 0.2667, 0.8724], ["H", "4e", 0.1637, 0.1968, 0.787], ["H", "4e", 0.1691, 0.0053, 0.1495], ["H", "4e", 0.3463, 0.1692, 0.9887], ["H", "4e", 0.365, 0.6488, 0.069], ["H", "4e", 0.4381, 0.0562, 0.9034], ["O", "4e", 0.1587, 0.6646, 0.4892], ["Cl", "4e", 0.1835, 0.0925, 0.5977], ["Cl", "4e", 0.3636, 0.5507, 0.8846], ["Cl", "4e", 0.4178, 0.652, 0.2278]], "relaxed_in": "r²SCAN+rVV10", "before_relaxation": {"source": "a measured one from the Crystallography Open Database", "space_group": "P2_1/c", "cell": {"a": 6.7, "b": 8.225, "c": 15.593, "beta": 103.95}, "sites": [["C", "4e", 0.0052, 0.0105, 0.1513], ["C", "4e", 0.1085, 0.1505, 0.8484], ["C", "4e", 0.1544, 0.5573, 0.4311], ["C", "4e", 0.2815, 0.0927, 0.9262], ["C", "4e", 0.3958, 0.5548, 0.1204], ["H", "4e", 0.011, 0.08, 0.2], ["H", "4e", 0.0388, 0.239, 0.8648], ["H", "4e", 0.1384, 0.173, 0.7914], ["H", "4e", 0.1426, 0.019, 0.1466], ["H", "4e", 0.3121, 0.148, 0.9771], ["H", "4e", 0.3706, 0.629, 0.0766], ["H", "4e", 0.414, 0.067, 0.916], ["O", "4e", 0.1699, 0.6673, 0.4825], ["Cl", "4e", 0.1881, 0.0811, 0.6008], ["Cl", "4e", 0.3762, 0.548, 0.8838], ["Cl", "4e", 0.4248, 0.6537, 0.2229]]}}, "notes_on_the_results": {"notes": ["DFT reaches this structure both by itself and after a learned potential has taken the relaxation's first steps. No distortion of lower symmetry was looked for, except any that an order of spins or orbitals brings, so the crystal may be unstable against one.", "Its volume ends 9% smaller than in the measured structure from which it began. The calculation leaves out thermal and zero-point expansion.", "The strongest bonds, judged by their lengths, form separate C₄H₆O and CHCl₃ groups, and the shortest contact between those is H–O at 2.17 Å. Between atoms other than H it is O–Cl at 3.01 Å.", "The relaxed crystal is itself among the listed phases, and the Materials Project or the COD lists a sample in its space group.", "No moments survive from a start with parallel spins.", "The band gap is direct, at Γ."]}, "run_times": {"relaxation_and_ground_state": ["The learned potential PET-MAD, first guess at the structure, which DFT may not use (64 atoms): 29 s on 4 vCPUs (AMD EPYC).", "r²SCAN+rVV10 single point, 2 runs (64 atoms, 12 k-points, spin-polarised): 15 to 17 s each on 16 vCPUs (AMD EPYC).", "r²SCAN+rVV10 relaxation, 4 runs (64 atoms): from 14 s (12 k-points, 6 steps) to 72 s (12 k-points, 14 steps) on 16 vCPUs, summing to 2.1 min.", "r²SCAN+rVV10 single point with band energies, 2 runs (64 atoms, 18 k-points): 6 s (bands at 5 k-points) and 25 s (bands at 59 k-points) on 16 vCPUs (AMD EPYC).", "Together these used 52 vCPU-minutes."]}}